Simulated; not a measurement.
{"formula": "LaY2Co4Ga2", "space_group": "C2/m", "property": "magnetic moments under pressure", "method": {"name": "r²SCAN, from cells of slightly less and more volume with the shape and atoms relaxed, at 0 K", "program": "dft", "known_error": "In our tests of r²SCAN on three strongly magnetic metals, the net moment's fall with pressure was within 12% of the measured one in two of them, but three times too small in YFe₂, and in 29 crystals whose d ln m/d ln V was 1 or more, another meta-GGA found no magnetic order in half, and typically differed by a factor of two in the rest."}, "notes": ["The remaining notes are on the crystal's structure and ground state.", "r²SCAN puts the magnetic metals Cr, Fe and Co too low in energy beside many of their compounds, so one that has been made can seem unstable, most of all where that element is among its competing phases.", "r²SCAN can give a metal moments that are too large, or that the real one lacks, and can choose the wrong order."], "structure": {"cell": {"a": 10.293, "b": 4.193, "c": 8.005, "beta": 101.2}, "sites": [["La", "2a", 0, 0, 0], ["Y", "4i", 0.3733, 0, 0.6142], ["Co", "4i", 0.0821, 0, 0.6253], ["Co", "4i", 0.2413, 0, 0.921], ["Ga", "4i", 0.3253, 0, 0.2303]], "relaxed_in": "r²SCAN", "starting_structure": "a calculated one from the Open Quantum Materials Database"}, "values": {"log_moment_slope_with_log_volume": 1.35, "hydrostatic_bulk_modulus_GPa": 82.1}, "ground_state": {"method": "r²SCAN", "program": "dft", "energy_above_hull_meV_per_atom": 88, "magnetic_order": "ferromagnetic"}, "notes_on_the_results": {"notes": ["With 2% less and more volume (steps of 0.02 in ln V), and the shape and atoms relaxed, in the same magnetic order, the pressure changes by +1.70 and −1.59 GPa, which is a bulk modulus of 82.1 GPa. Each 1% of volume changes a by 0.44%, b by 0.29% and c by 0.34%, and the angles too.", "The integral of the spin density's size, which is 0.89 μB per atom, changes by −2.83% when squeezed and by +2.58% when stretched, so d ln m/d ln V is 1.35. The net moment changes by −0.140 and +0.106 μB per formula unit."]}, "run_times": {"this_property": ["r²SCAN relaxation in a fixed cell, 9 runs (9 atoms, 576 k-points, spin-polarised): from 38 s (3 steps) to 89 s (4 steps) on 16 vCPUs, summing to 8.9 min."]}}